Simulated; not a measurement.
{"formula": "BaCa2Ga", "space_group": "Cmcm", "property": "relaxed structure and formation energy", "method": {"name": "r²SCAN", "program": "dft", "known_error": "On alloys and other crystals with few anions or none in our tests, it missed measured formation enthalpies by 0.05 eV per atom and volumes by 1.5% on average. Its competing phases and elements may have used any of our builds. Put on one zero, their energies agreed within 0.13 meV per atom in nine of ten, but about one magnetic run in fifty ended in another state."}, "notes": ["A learned potential took the relaxation's first steps, and DFT finished it. No distortion of lower symmetry was looked for, except any that an order of spins or orbitals brings, so the crystal may be unstable against one.", "The hull is built from a list of measured and predicted phases of these elements, in the same method. Most of those were relaxed by a learned potential and then loosely by DFT, which in a few left the potential's cell as it was.", "The states at the Fermi level are averaged over about 0.1 eV.", "The formation energy is relative to bcc Ba, fcc Ca and α-Ga.", "Our list of phases has no other structure of this formula, so none was compared."], "caution": "Some of these results are doubtful; see the notes after them.", "values": {"formation_energy_eV_per_atom": -0.294, "energy_above_hull_meV_per_atom": 12, "cohesive_energy_eV_per_atom": 2.55, "band_gap_eV": 0.0, "states_at_fermi_level_per_eV_per_atom": 0.16, "unenhanced_sommerfeld_coefficient_mJ_per_K2_per_mol_of_atoms": 0.38, "density_g_per_cm3": 3.16, "volume_Å3_per_atom": 37.77, "kind_of_order_is_decided_in_this_method": false, "dimensions_of_bonding": 3, "is_polar": false, "nearest_neighbours_Å": {"Ca–Ga": 3.08, "Ba–Ga": 3.45}, "neighbours": {"Ba": "3 Ga (1 at 3.45 and 2 at 4.15 Å) and 10 Ca (4 at 3.96, 2 at 4.12 and 4 at 4.30 Å)", "Ca": "3 Ga (1 at 3.08 and 2 at 3.22 Å), 3 Ca (1 at 3.47 and 2 at 3.58 Å) and 5 Ba (2 at 3.96, 1 at 4.12 and 2 at 4.30 Å)", "Ga": "6 Ca (2 at 3.08 and 4 at 3.22 Å) and 3 Ba (1 at 3.45 and 2 at 4.15 Å)"}, "energy_above_that_mixture_meV_per_atom": 12}, "structure": {"cell": {"a": 5.309, "b": 13.284, "c": 8.57}, "sites": [["Ba", "4c", 0, 0.0543, 0.25], ["Ca", "8f", 0, 0.3353, 0.0475], ["Ga", "4c", 0, 0.7946, 0.25]], "relaxed_in": "r²SCAN", "before_relaxation": {"source": "a calculated one from the Alexandria database", "space_group": "Cmcm", "cell": {"a": 5.248, "b": 13.042, "c": 8.921}, "sites": [["Ba", "4c", 0, 0.0532, 0.25], ["Ca", "8f", 0, 0.3387, 0.0515], ["Ga", "4c", 0, 0.7855, 0.25]]}}, "notes_on_the_results": {"notes": ["The magnetic order is undecided, since a rougher run with opposed spins, which are slight within the atomic spheres, ended near or below parallel spins and wasn't followed up. DFT often gives a metal weak moments that the real one lacks, so this one's may not be real.", "It has no gap, as the valence and conduction bands overlap, by at least 0.47 eV."]}, "run_times": {"relaxation_and_ground_state": ["The learned potential PET-MAD, first guess at the structure, which DFT may not use (8 atoms): 11 s on 4 vCPUs (AMD EPYC).", "r²SCAN single point, 6 runs (8 atoms): from 13 s (162 k-points, light settings) to 78 s (162 k-points, spin-polarised, light settings) on 4 vCPUs, summing to 3.2 min.", "r²SCAN single point, 4 runs (16 atoms, 96 k-points, spin-polarised, light settings): 18 to 27 s each on 16 vCPUs (AMD EPYC), summing to 83 s.", "r²SCAN relaxation, 4 runs (8 atoms): from 11 s (120 k-points, 6 steps) to 30 s (120 k-points, spin-polarised, 7 steps) on 16 vCPUs (AMD EPYC), summing to 82 s.", "r²SCAN single point with band energies, 3 runs (8 atoms, 288 k-points, spin-polarised): from 18 s (bands at 15 k-points) to 26 s (bands at 166 k-points) on 16 vCPUs (AMD EPYC), summing to 64 s.", "Together these used 74 vCPU-minutes."]}}